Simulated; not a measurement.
{"formula": "Na3SmBr6", "space_group": "R-3", "property": "point defect", "of": {"defect": "interstitial Na"}, "method": {"name": "r²SCAN+rVV10 supercell at one k-point, searched from several starting structures in PBEsol, corrected for its size, and set against HSE06's band edges", "program": "VASP 6.6.1, with our DFT code for the band edges and the permittivity, and pydefect 0.10.1 for the correction"}, "notes": ["Charges from +1 to −1 were calculated, in a supercell of 50 atoms whose images lie 10.8 Å apart. There, at one mean-value k-point, away from Γ, VASP relaxed six defect structures with PBEsol, and then, with r²SCAN+rVV10, the best at each charge that the defect held. A relaxation stops, often at its first step in the second functional, once it is predicted to gain under 4 meV more in the first or 8 meV in the second, and that gain is counted. One that runs out of steps may have up to 50 meV left. The size correction (after Kumagai and Oba) uses a static permittivity of 5.7 to 7.9 by axis.", "Only its likeliest places were calculated, so a lower one may have been missed. Only the nearest neighbours are listed, so longer bonds may be left out. HSE06 often makes so wide a gap too narrow, by a few tenths of an eV or, in the widest, by over 2 eV, so levels may lie further from one edge or both than is given, and one just inside the true gap may be missed. The edges' error also passes into the formation energies of charged states, and of those with a shallow or localised carrier.", "The remaining notes are on the crystal's structure and ground state.", "Sm is calculated as trivalent, with its 4f electrons held in the core, so their moment and levels are left out. Its PAW file is pslibrary's, regenerated with an added f projector that was set by agreement with VASP.", "Sm's empty 4f level may really lie below the conduction band, and narrow the gap.", "The gap in r²SCAN+rVV10 is usually too narrow, unless a real 4f level lies inside it."], "caution": "The crystal's structure or ground state is in some doubt; see the notes after the results.", "values": {"host_band_gap_eV": 5.59, "stable_charges": [1, 0], "further_charges_may_be_stable": true, "transition_levels": [{"charges": "+1/0", "above_valence_band_eV": 4.45, "below_conduction_band_eV": 1.14, "kind": "electron localised at the defect"}], "formation_energy_with_fermi_level_at_valence_band_top_eV": {"+1": -3.86, "0": 0.59}, "formation_energy_with_fermi_level_in_mid_gap_eV": -1.06, "growth_for_these_energies": {"favours_the_defect": "most", "chemical_potentials_from_elements_at_0_K_eV": {"Na": -0.92}, "in_equilibrium_with": ["the phases into which the crystal would decompose, in its place", "solid NaBr from the Materials Project", "solid SmBr₃ from the Materials Project", "solid Sm₂Br₅ (structure by analogy)"]}, "opposite_growth": {"chemical_potentials_from_elements_at_0_K_eV": {"Na": -2.52}, "in_equilibrium_with": ["the phases into which the crystal would decompose, in its place", "Br₂ gas at 1000 K and 1 bar", "solid NaBr from the Materials Project"], "adds_to_formation_energy_eV": 1.6}, "unpaired_electrons": {"+1": 0, "0": 1}, "capture_of_a_carrier": {"charge_before": 0, "captures": "hole", "zero_phonon_line_eV": 4.45, "relaxation_energy_eV": 0.67, "mean_phonon_energy_meV": 21, "huang_rhys_factor": 31.6, "classical_barrier_to_nonradiative_capture_eV": 5.3, "emission_peak_if_radiative_eV": 3.77, "emission_width_at_300_K_eV": 0.45}}, "structure": {"cell": {"a": 7.297, "c": 20.157}, "sites": [["Na", "3a", 0, 0, 0], ["Na", "6c", 0, 0, 0.3116], ["Sm", "3b", 0, 0, 0.5], ["Br", "18f", 0.0137, 0.3646, 0.252]], "relaxed_in": "r²SCAN+rVV10", "starting_structure": "a calculated one from the Open Quantum Materials Database"}, "ground_state": {"method": "r²SCAN+rVV10", "program": "our DFT code", "energy_above_hull_meV_per_atom": 38, "magnetic_order_without_4f_moments": "none"}, "notes_on_the_results": {"notes": ["Aligned by the mean electrostatic potential, HSE06's valence-band top lies 0.45 eV below r²SCAN+rVV10's, and its conduction-band bottom 0.29 eV above r²SCAN+rVV10's, whose gap is 4.85 eV with the supercell's settings. The 4f electrons of Sm are held in the core, so any band edge, level or trapping that they would bring is left out. Unless it is said below, a deep level stays put while those edges move, so its depth changes by that edge's shift.", "At the level (+1/0) the electron is localised on a single Sm (one with 6 Br neighbours). Its energy is taken from the orbital that it fills, in the distorted cell with that orbital empty, since r²SCAN would spread it out, and moves with the conduction-band bottom from r²SCAN to HSE06. It isn't known whether the defect can turn negative, since no starting structure put a second electron into the first one's distortion.", "At a charge of +1, it has 6 Br at 2.88 to 2.98 Å and 1 Na at 3.33 Å. At a charge of 0 the defect has the localised electron. 86% of its orbital is on one Sm. The Sm's 6 bonds to Br, of 2.82 to 2.91 Å, lengthen by between 0.07 and 0.12 Å. Farther out, two Na at 3.80 to 3.84 Å move most, by 0.22 Å inwards.", "The competing phases have Sm only as trivalent, so a real phase with another valence could raise the defect's least cost. These energies put the crystal 38 meV per atom above its competing phases of other formulas, so it is taken as level with them, which narrows the chemical potentials' range or fixes them. From its element at 0 K, whatever else that would form, it costs 0.92 eV less.", "At a charge of 0 the defect can capture a hole from the valence-band top, which frees 4.45 eV. The atoms then move, by 3.4 amu^½ Å in mass-weighted distance, and give 0.67 eV to phonons, so the emission peaks at 3.77 eV. Of that relaxation, 0.29 eV is the correction for the cell's size, mostly for the ions' polarisation beyond it. The motion and its forces are only those within the cell. By the forces that set off that motion, the phonons' mean energy is 21 meV, and so the Huang–Rhys factor is 32. That makes the band 0.28 eV wide at half its height in the cold, and 0.45 eV at 300 K. The two states' parabolas cross 5.3 eV up, which is the classical barrier to capture without light. Any error in HSE06's gap passes into these energies. Stiff modes rule the phonons' mean energy, so the Huang–Rhys factor is a lower bound. The hole is taken from its band's edge, though by this method it first traps itself in this crystal, by 0.85 eV, which would lower the zero-phonon line by as much. In our tests in GaN, this method's emission peaks were 0.15 to 0.9 eV too low.", "By this method an electron also traps itself in the perfect crystal, by 0.51 eV, so no more than the rest of its depth binds it to the defect.", "Br₂ is taken as no richer than at 1000 K and 1 bar, and all else is at 0 K. With the Fermi level less than 3.86 eV above the valence-band top its energy is below zero, so it would form until it had pushed the Fermi level back.", "The remaining notes are on the crystal's structure and ground state.", "Another structure of this formula, one built by analogy with a form of Na₃GdBr₆, in space group R3, lies 13 meV per atom below the crystal."], "on_the_method": {"known_error": "This sort of defect wasn't checked systematically, but donors' levels deeper than 0.1 eV were 0.4 eV from measured ones on average, and anion vacancies' 0.6 eV; formation energies were 0.5 eV off for Schottky and Frenkel pairs, nearly all in halides, and a like calculation of neutral oxygen vacancies was 0.8 eV off."}}, "run_times": {"this_property": ["Our DFT code, r²SCAN single point, 2 runs (10 atoms): 8 s (50 k-points) and 13 s (5×5×5 k-mesh) on 4 vCPUs (Intel Xeon).", "Our DFT code, r²SCAN single point with band energies, 4 runs (10 atoms): from 11 s (50 k-points, bands at 19 k-points) to 15 s (50 k-points, bands at 47 k-points) on 4 vCPUs (Intel Xeon), summing to 52 s.", "Our DFT code, HSE06 single point with band energies (10 atoms, 16 k-points, bands at 4 k-points): 45 s on 16 vCPUs (Intel Xeon).", "Our DFT code, r²SCAN DFPT Γ-point phonons, permittivity and Born charges with their ground state (10 atoms, 50 k-points, 72-point k-mesh for the field's response in a reduced basis, 256-point k-mesh for the sum of the electric susceptibility): 3.4 min on 16 vCPUs (Intel Xeon).", "pydefect, finite-size charge corrections, 11 runs: 2 to 3 s each on 4 vCPUs (AMD EPYC), summing to 30 s.", "Its runs, timed or not, include those on the perfect crystal, and any on an element, but not those behind its hull of competing phases."]}}